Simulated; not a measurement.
{"formula": "BaAl2Se4", "space_group": "P4/nbm", "property": "surface energy and band edges", "of": {"face": "(1 0 0)", "termination": "2 Se, with BaAl2 at 1.30 Å beneath it as cut"}, "method": {"name": "r²SCAN+rVV10 on a slab, with HSE06 for the band edges that are marked so", "program": "dft", "known_error": "In our tests on ten faces, ionisation energies were on average 0.4 eV off in HSE06 and 0.8 in r²SCAN, and up to 1.1 and 1.7 too low (MgO), and seven faces' affinities 0.3 and 0.4 eV off on average, and up to 0.9 and 1.2; the surface energy is untested."}, "notes": ["The band edges are the crystal's own, and leave out the face's states in the gap.", "The cut breaks 8.1 Ba–Se (3.39 Å) bonds per nm², for the two new faces together.", "The slab is bare and stoichiometric. A learned potential (PET-OMat) chose its cut and starting positions, from which r²SCAN+rVV10 relaxed it, with its middle held. A reconstruction may have been missed.", "The remaining notes are on the crystal's structure and ground state.", "The gap in r²SCAN+rVV10 is typically 20 to 30% too narrow, by our tests."], "values": {"surface_energy_J_per_m2": 0.36, "ionisation_energy_eV": 6.37, "electron_affinity_eV": 2.89, "ionisation_energy_hse06_eV": 6.68, "electron_affinity_hse06_eV": 2.79, "gap_at_face_eV": 3.29, "filled_surface_states_above_valence_top_eV": 0.2, "tensile_surface_stress_averaged_over_directions_N_per_m": 0.5, "outer_atoms_move_out_from_slab_middle_A": {"Se": 0.02}}, "structure": {"origin_choice": 2, "cell": {"a": 8.033, "c": 6.176}, "sites": [["Ba", "2a", 0.25, 0.25, 0], ["Al", "2c", 0.75, 0.25, 0], ["Al", "2d", 0.75, 0.25, 0.5], ["Se", "8m", 0.0884, 0.9116, 0.2503]], "relaxed_in": "r²SCAN+rVV10", "starting_structure": "a calculated one from the Open Quantum Materials Database", "slab": {"atoms": 42, "thickness_A": 24.1, "surface_cell": {"a": 6.18, "b": 8.03, "gamma": 90.0}}}, "ground_state": {"method": "r²SCAN+rVV10", "program": "dft", "energy_above_hull_meV_per_atom": 0, "magnetic_order": "none"}, "run_times": {"this_property": ["The learned potential PET-OMat, first guess at the structure, which DFT may not use (14 atoms): 10 s on 4 vCPUs (AMD EPYC).", "The learned potential PET-OMat, screening and relaxations of candidate slabs, 3 runs (at most 128 atoms): from 48 s (1 face) to 5.6 min (12 faces) on 16 vCPUs (AMD EPYC), summing to 8.2 min.", "r²SCAN+rVV10 relaxation in a fixed cell, 6 runs (cell with vacuum): from 18 s (28 atoms, 6 k-points, 4 steps) to 2.4 min (98 atoms, 3 k-points, 6 steps) on 16 vCPUs, summing to 6.3 min.", "r²SCAN+rVV10 single point, 8 runs (cell with vacuum): from 25 s (56 atoms, 2 k-points) to 2.0 min (98 atoms, 4 k-points) on 16 vCPUs (Intel Xeon), summing to 7.3 min.", "r²SCAN+rVV10 single point, 4 runs: from 7 s (14 atoms, 36 k-points) to 24 s (28 atoms, 20 k-points) on 4 vCPUs (Intel Xeon), summing to 58 s.", "r²SCAN+rVV10 single point with band energies, 3 runs (cell with vacuum): from 48 s (42 atoms, 12 k-points, bands at 20 k-points) to 1.9 min (98 atoms, 4 k-points, bands at 11 k-points) on 16 vCPUs, summing to 4.0 min.", "r²SCAN+rVV10 single point with band energies, 2 runs (14 atoms, bands at 1 k-point): 6 s (3×3×3 k-mesh) and 6 s (16 k-points) on 4 vCPUs (Intel Xeon).", "HSE06 single point with band energies (14 atoms, 3×3×3 k-mesh, bands at 2 k-points): 31 s on 16 vCPUs (Intel Xeon).", "HSE06 single point, 3 runs (cell with vacuum): from 48 s (28 atoms, 4 k-points) to 3.8 min (70 atoms, 2 k-points) on 16 vCPUs (Intel Xeon), summing to 7.3 min.", "Together these used 9.0 vCPU-hours.", "These runs were for 3 cuts of its faces together."]}}